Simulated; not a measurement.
{"material": "amorphous SiO₂/largely crystalline HfO₂ with an oxide layer of 50% Al and 50% Ca, at 3.6×10¹⁴ cations/cm²", "family": "thinner and thicker dipole layers between amorphous silica and largely crystalline hafnia", "design": {"dopant": "Al", "codopant": "Ca", "share": 50, "cations": 4}, "added_cations_1e14_per_cm2": {"Al": 1.81, "Ca": 1.81}, "method": "Learned potentials made this structure. NEP89 quenched the two films, and PET-MAD relaxed them, and then, with every mass set to 25 u, melted the middle of the stack at 5000 K, held it at 3200 K for 4.5 ps, cooled it to 1400 K in 9 ps and then to 100 K, and relaxed it. r²SCAN at 500 eV (PAW, Γ point, dipole correction) then relaxed it for up to 12 steps, towards 0.12 eV/Å. Atoms tagged 0 stayed where the potentials put them, and those tagged 2 moved as one body. The undoped stacks' and crystalline oxides' values were calculated beforehand in the DFT code, with the same PAW files. A threshold shift is the vacuum step of a blank, which is the same stack with a layer of HfO₂, less this stack's. The blank's layer has as many cations as this one. What HSE06 adds to the blank is taken from a blank with eight. No cell was tested for whether bonds still join the silica to the hafnia.", "check_against_measurements": "At this dose the method failed its check. With La, Al and Y, mean shifts from the blank were 0.165 V off, where predicting no shift gives 0.166, though the three came out in the measured order. From the stack with no layer, which wasn't the check's zero, they were 0.05 V off. The measured values were interpolated or scaled from other doses, and the other elements and quantities are unchecked at this one. Measured with Al alone, in other stacks: +40 mV for each 10¹⁴/cm² (Suarez-Segovia et al., IEEE Electron Device Letters), and +0.12 V for 0.56 nm of its oxide (Zheng et al., IEEE Transactions on Electron Devices, 2022). No measured shift was compared for Ca.", "limits": "There is no silicon channel, gate metal or fixed charge, and the layer was put at the interface by hand. The potentials have no explicit long-range electrostatics. PET-MAD's energies favour large dipoles more than r²SCAN's do, so it probably exaggerates differences between layers. The slab's free faces can set its gap. The melt's height is fixed by an assumed volume for each oxide, which the added thickness mostly repeats.", "note": "This is one small glass. Its step scatters from glass to glass by 0.6 to 1.2 V, depending on the layer, so only the mean of many is a prediction. A state's shares are as the DFT code divides it among the atoms, and another division would give other shares.", "zero_of_the_shifts": "The blank only adds HfO₂ to HfO₂, which should shift nothing, yet its vacuum step lies 0.21 ± 0.05 V from that of the stack with no layer, for an unknown cause. So the zero of these shifts is unsure by about that much, and those from the blank were mostly more negative than the measured ones.", "threshold_shift_of_all_cells_V": {"mean": -0.305, "standard_error": 0.076, "cells": 128, "mean_from_the_stack_with_no_layer": -0.091}, "r2SCAN": {"vacuum_step_hafnia_less_silica_eV": -1.326, "slab_gap_eV": 4.097, "highest_filled_state_shares": {"O": 0.94, "Si": 0.01, "Hf": 0.04, "Ca": 0.01, "Al": 0.01}, "lowest_empty_state_shares": {"O": 0.39, "Si": 0.0, "Hf": 0.61, "Ca": 0.0, "Al": 0.0}, "threshold_shift_V": 1.035, "largest_force_left_eV_per_angstrom": 0.108, "dopants": {"Al": {"effective_coordination_number": 4.35, "oxygen_bond_angstrom": 1.806, "share_of_its_oxygens_on_Si": 0.22, "share_of_its_oxygens_on_Hf": 0.78}, "Ca": {"effective_coordination_number": 4.11, "oxygen_bond_angstrom": 2.342, "share_of_its_oxygens_on_Si": 0.67, "share_of_its_oxygens_on_Hf": 0.67}}, "Si_O_Si_bridges": 42, "oxygens_on_one_Si": 12, "O_O_bonds": 0}, "structure_from_the_learned_potentials": {"cell_angstrom": [10.5, 10.5, 27.0], "elements": "O O O O Si O O Si O Si O Si O O O O O Si Si O O Si Si Si O Si O O O Si O O O Si Si O O O Si O Si O O Si O Si O O Si O O O O O Si O O O O O O Si O Si Si O O O Si O O Si O O Hf O O O O O Hf O Hf Hf O O O Hf Hf O Hf Hf O O Hf Hf O O O O O O O O O Hf O O Hf Hf O O O O O O O Hf O O O Hf Hf Hf O Hf Hf O O O Hf O O O Hf O O O Hf O Hf O Hf O Ca O Al Ca O O Al O O", "tags": "111010101100111010101010011111110101000001110000000000011001110011110001112212122212112122222111111122121221212212112121112111222212211221112122111111111", "positions_angstrom": [[3.135, 5.694, 11.352], [7.794, 8.262, 9.53], [9.66, 1.91, 12.121], [5.884, 2.443, 5.34], [0.352, 7.32, 17.01], [0.564, 1.267, 5.255], [7.55, 3.355, 11.655], [8.22, 1.629, 8.14], [8.802, 5.942, 9.062], [4.085, 5.25, 10.138], [4.979, 0.571, 7.106], [3.121, 4.092, 7.523], [4.856, 2.055, 11.922], [0.858, 9.262, 9.565], [8.772, 8.916, 16.132], [8.508, 2.124, 5.1], [9.333, 9.936, 10.805], [9.2, 8.319, 5.717], [1.484, 7.965, 8.868], [8.0, 7.351, 5.111], [5.584, 1.15, 9.543], [5.835, 0.018, 8.358], [8.486, 8.515, 10.992], [1.862, 1.843, 8.617], [3.276, 1.653, 5.471], [4.454, 7.726, 8.908], [8.617, 2.175, 9.618], [3.15, 5.018, 8.834], [1.164, 6.707, 12.99], [2.599, 5.936, 12.911], [9.9, 4.382, 10.786], [0.764, 6.585, 9.427], [7.012, 6.582, 7.388], [9.95, 5.941, 10.204], [3.934, 6.487, 6.01], [2.988, 8.046, 9.474], [9.583, 1.3, 7.337], [5.411, 6.386, 5.316], [4.66, 1.943, 6.29], [0.157, 7.94, 5.068], [6.974, 6.236, 5.787], [1.094, 0.313, 11.891], [3.112, 2.01, 9.718], [8.949, 2.961, 11.033], [1.915, 0.639, 7.526], [9.534, 1.0, 5.733], [1.792, 3.168, 7.655], [2.84, 7.321, 5.151], [8.152, 7.243, 8.348], [7.395, 0.229, 7.952], [2.162, 9.77, 5.265], [4.149, 7.168, 7.452], [7.429, 4.682, 5.469], [3.195, 5.057, 6.235], [1.643, 8.293, 5.648], [3.998, 0.601, 17.276], [5.083, 6.542, 9.849], [9.048, 9.944, 5.466], [7.467, 2.858, 7.382], [9.531, 7.168, 11.29], [4.945, 3.869, 10.193], [4.658, 2.25, 10.309], [4.41, 3.12, 7.379], [1.981, 0.748, 5.88], [10.424, 0.735, 13.036], [0.648, 1.374, 9.609], [5.372, 9.055, 8.806], [0.664, 1.567, 14.256], [7.337, 3.072, 5.774], [9.196, 7.953, 7.32], [1.437, 8.235, 7.245], [0.344, 10.487, 10.44], [5.628, 5.922, 15.911], [4.104, 5.959, 18.18], [2.23, 0.544, 21.504], [0.478, 6.942, 21.928], [9.125, 1.068, 16.164], [2.234, 9.79, 19.92], [7.494, 3.365, 18.212], [5.731, 9.798, 19.916], [9.23, 0.545, 21.502], [5.731, 7.27, 20.117], [9.076, 10.103, 17.57], [5.73, 0.547, 21.501], [8.262, 6.909, 14.518], [7.46, 8.711, 18.277], [5.73, 2.021, 20.111], [7.472, 2.286, 16.079], [7.482, 8.384, 20.4], [7.481, 4.502, 21.873], [5.73, 5.797, 21.505], [0.482, 3.13, 20.402], [3.982, 4.501, 21.877], [3.926, 2.454, 14.781], [7.531, 7.339, 16.398], [0.316, 2.198, 16.222], [6.994, 2.123, 14.229], [7.317, 5.887, 17.878], [0.378, 3.599, 18.168], [2.204, 2.82, 16.592], [0.481, 4.5, 21.873], [9.231, 7.266, 20.107], [0.371, 8.633, 18.057], [7.484, 6.944, 21.927], [2.625, 8.67, 16.236], [7.482, 3.134, 20.399], [2.231, 7.263, 20.114], [5.701, 8.436, 16.305], [3.98, 8.382, 20.404], [9.063, 4.662, 17.849], [7.481, 9.752, 21.875], [0.479, 9.749, 21.871], [9.428, 6.535, 17.134], [2.231, 2.013, 20.112], [9.919, 9.764, 13.52], [3.984, 8.636, 18.327], [3.979, 6.943, 21.932], [5.681, 4.73, 17.803], [9.232, 2.016, 20.112], [2.624, 4.368, 13.44], [4.008, 3.305, 18.269], [2.342, 4.555, 17.78], [3.98, 3.133, 20.402], [3.956, 7.16, 16.54], [5.753, 4.506, 13.291], [2.333, 9.88, 17.696], [2.23, 5.793, 21.506], [5.73, 4.548, 19.918], [3.98, 1.693, 21.928], [3.982, 9.751, 21.877], [4.336, 4.464, 14.663], [7.48, 1.694, 21.926], [9.228, 9.793, 19.917], [7.037, 0.688, 17.355], [5.691, 9.8, 17.798], [9.232, 4.543, 19.916], [0.481, 1.691, 21.931], [0.48, 7.597, 15.439], [9.999, 7.75, 13.781], [0.684, 0.6, 17.443], [9.23, 5.796, 21.499], [9.175, 3.586, 16.116], [0.482, 8.379, 20.399], [2.233, 4.542, 19.921], [6.298, 6.739, 13.17], [7.504, 8.402, 12.209], [3.956, 2.268, 16.592], [2.674, 2.155, 13.015], [5.574, 3.274, 16.354], [3.874, 6.549, 13.781], [6.318, 2.906, 12.794], [1.362, 6.293, 17.692], [3.062, 5.331, 16.031]]}, "structure_after_r2SCAN": {"cell_angstrom": [10.5, 10.5, 27.0], "elements": "O O O O Si O O Si O Si O Si O O O O O Si Si O O Si Si Si O Si O O O Si O O O Si Si O O O Si O Si O O Si O Si O O Si O O O O O Si O O O O O O Si O Si Si O O O Si O O Si O O Hf O O O O O Hf O Hf Hf O O O Hf Hf O Hf Hf O O Hf Hf O O O O O O O O O Hf O O Hf Hf O O O O O O O Hf O O O Hf Hf Hf O Hf Hf O O O Hf O O O Hf O O O Hf O Hf O Hf O Ca O Al Ca O O Al O O", "tags": "111010101100111010101010011111110101000001110000000000011001110011110001112212122212112122222111111122121221212212112121112111222212211221112122111111111", "positions_angstrom": [[3.159, 5.811, 11.302], [7.715, 8.273, 9.481], [9.58, 1.922, 12.054], [5.884, 2.443, 5.34], [0.083, 7.189, 16.715], [0.564, 1.267, 5.255], [7.508, 3.454, 11.558], [8.22, 1.629, 8.14], [8.807, 5.963, 9.075], [4.081, 5.275, 10.112], [4.979, 0.571, 7.106], [3.121, 4.092, 7.523], [4.806, 2.046, 11.835], [0.809, 9.278, 9.513], [8.546, 8.785, 15.785], [8.508, 2.124, 5.1], [9.236, 9.992, 10.666], [9.2, 8.319, 5.717], [1.472, 7.98, 8.863], [8.0, 7.351, 5.111], [5.591, 1.172, 9.511], [5.835, 0.018, 8.358], [8.396, 8.587, 10.921], [1.862, 1.843, 8.617], [3.276, 1.653, 5.471], [4.438, 7.744, 8.9], [8.612, 2.198, 9.597], [3.13, 5.033, 8.823], [0.966, 6.632, 12.761], [2.417, 5.928, 12.792], [9.894, 4.417, 10.789], [0.756, 6.617, 9.452], [7.012, 6.582, 7.388], [9.944, 5.978, 10.226], [3.934, 6.487, 6.01], [2.976, 8.082, 9.468], [9.583, 1.3, 7.337], [5.411, 6.386, 5.316], [4.66, 1.943, 6.29], [0.157, 7.94, 5.068], [6.974, 6.236, 5.787], [0.994, 0.285, 11.816], [3.095, 1.994, 9.708], [8.916, 3.014, 10.994], [1.915, 0.639, 7.526], [9.534, 1.0, 5.733], [1.792, 3.168, 7.655], [2.84, 7.321, 5.151], [8.152, 7.243, 8.348], [7.395, 0.229, 7.952], [2.162, 9.77, 5.265], [4.149, 7.168, 7.452], [7.429, 4.682, 5.469], [3.195, 5.057, 6.235], [1.643, 8.293, 5.648], [3.77, 0.48, 16.977], [5.091, 6.562, 9.828], [9.048, 9.944, 5.466], [7.467, 2.858, 7.382], [9.435, 7.24, 11.255], [4.926, 3.883, 10.134], [4.643, 2.266, 10.243], [4.41, 3.12, 7.379], [1.981, 0.748, 5.88], [10.3, 0.701, 12.935], [0.622, 1.405, 9.576], [5.345, 9.073, 8.813], [0.564, 1.493, 14.138], [7.337, 3.072, 5.774], [9.196, 7.953, 7.32], [1.437, 8.235, 7.245], [0.268, 10.505, 10.355], [5.437, 5.802, 15.626], [3.826, 5.878, 17.806], [1.975, 0.429, 21.182], [0.222, 6.828, 21.606], [8.901, 0.967, 15.92], [1.978, 9.676, 19.598], [7.26, 3.256, 17.898], [5.476, 9.683, 19.594], [8.974, 0.43, 21.18], [5.475, 7.156, 19.795], [8.835, 9.955, 17.249], [5.475, 0.433, 21.179], [7.998, 6.772, 14.245], [7.204, 8.573, 17.938], [5.475, 1.906, 19.789], [7.264, 2.195, 15.872], [7.226, 8.27, 20.078], [7.226, 4.388, 21.551], [5.475, 5.683, 21.183], [0.226, 3.016, 20.08], [3.726, 4.387, 21.555], [3.73, 2.335, 14.529], [7.257, 7.207, 16.12], [0.088, 2.104, 16.063], [6.837, 2.106, 14.013], [7.07, 5.776, 17.62], [0.121, 3.454, 17.876], [1.99, 2.683, 16.348], [0.225, 4.386, 21.551], [8.976, 7.151, 19.785], [0.122, 8.497, 17.745], [7.228, 6.83, 21.605], [2.379, 8.597, 15.889], [7.226, 3.02, 20.077], [1.975, 7.149, 19.792], [5.446, 8.331, 15.945], [3.724, 8.268, 20.082], [8.821, 4.575, 17.548], [7.225, 9.638, 21.553], [0.224, 9.635, 21.549], [9.146, 6.441, 16.832], [1.975, 1.899, 19.79], [9.74, 9.744, 13.356], [3.729, 8.526, 17.998], [3.723, 6.828, 21.61], [5.412, 4.667, 17.51], [8.976, 1.902, 19.791], [2.492, 4.322, 13.18], [3.784, 3.196, 17.974], [2.107, 4.448, 17.476], [3.724, 3.019, 20.08], [3.688, 7.057, 16.076], [5.554, 4.525, 13.031], [2.106, 9.767, 17.382], [1.975, 5.679, 21.184], [5.474, 4.434, 19.596], [3.724, 1.579, 21.606], [3.726, 9.637, 21.555], [4.185, 4.322, 14.435], [7.224, 1.58, 21.604], [8.973, 9.679, 19.595], [6.786, 0.55, 17.055], [5.431, 9.667, 17.469], [8.976, 4.428, 19.594], [0.225, 1.577, 21.609], [0.264, 7.439, 15.155], [9.695, 7.718, 13.573], [0.436, 0.466, 17.219], [8.975, 5.682, 21.178], [8.944, 3.494, 15.845], [0.226, 8.265, 20.077], [1.977, 4.428, 19.599], [6.082, 6.754, 12.93], [7.414, 8.486, 12.139], [3.727, 2.153, 16.33], [2.518, 2.075, 12.769], [5.335, 3.19, 16.08], [3.614, 6.588, 13.775], [6.232, 2.942, 12.611], [1.05, 6.126, 17.394], [2.829, 5.154, 15.725]]}, "run_times": ["melt and quench of 2 cells with the learned potential PET-MAD, 64 runs (153 atoms): 3,004 to 7,152 s each on 4 vCPUs (AMD EPYC).", "r²SCAN relaxation, 128 runs (153 atoms): 80 to 699 s each on 16 vCPUs (AMD EPYC, Intel Xeon).", "HSE06 single point, 4 runs (153 atoms): 375 to 753 s each on 16 vCPUs (AMD EPYC, Intel Xeon)."]}